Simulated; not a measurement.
{"formula": "Sc2Cr2O7", "space_group": "C2/m", "property": "relaxed structure and formation energy", "method": {"name": "r²SCAN+U (U = 1 eV on Cr)", "program": "dft", "known_error": "On oxides and halides with a U in our tests, it missed measured formation enthalpies by 0.03 eV per atom and volumes by 1% on average. Its competing phases and elements may have used one too. Put on one zero, their energies agreed within 0.13 meV per atom in nine of ten, but about one magnetic run in fifty ended in another state."}, "notes": ["A learned potential took the relaxation's first steps, and DFT finished it. No distortion of lower symmetry was looked for, except any that an order of spins or orbitals brings, so the crystal may be unstable against one.", "The hull is built from a list of measured and predicted phases of these elements, in the same method. Most of those were relaxed by a learned potential and then loosely by DFT, which in a few left the potential's cell as it was.", "The energies of the metals with a U, and of O₂, F₂ and Cl₂, each have a shift that is fitted to measured formation enthalpies.", "A label such as O1 counts that element's sites, in the structure's order.", "The formation energy is relative to hcp Sc (ferromagnetic in r²SCAN, unlike the real metal; the moments lower that metal by about 40 meV per Sc atom), Cr's fitted energy and O₂'s fitted energy.", "Its gap is called direct or indirect in the zone of the magnetic cell, which is twice as large as the crystal's primitive cell and folds its bands.", "In our tests on oxides, the gap in r²SCAN with a U missed measured ones by 0.5 eV on average, and was about as often too wide as too narrow.", "r²SCAN+U can choose the wrong magnetic order, or give one to a crystal that really has none."], "caution": "Some of these results are doubtful; see the notes after them.", "values": {"formation_energy_eV_per_atom": -2.856, "energy_above_hull_meV_per_atom": 71, "band_gap_eV": 1.88, "gap_is_direct": false, "least_direct_gap_eV": 1.93, "density_g_per_cm3": 3.69, "volume_Å3_per_atom": 12.51, "magnetic_order": "antiferromagnetic", "kind_of_order_is_decided_in_this_method": true, "net_moment_μB_per_formula_unit": 0.0, "dimensions_of_bonding": 3, "is_polar": false, "nearest_neighbours_Å": {"Cr–O": 1.76, "Sc–O": 2.04}, "neighbours": {"Sc": "6 O (2 at 2.04, 2 at 2.14 and 2 at 2.16 Å)", "Cr": "5 O (4 at 1.76 to 1.83 and 1 at 2.17 Å) [CrO₅ trigonal bipyramid]", "O1": "2 Cr at 1.76 Å (180° apart)", "O2": "2 Cr at 1.83 and 2.17 Å and 2 Sc at 2.16 Å", "O3": "1 Cr at 1.78 Å and 2 Sc at 2.04 and 2.14 Å"}, "shortest_distances_of_other_pairs_Å": {"Cr–Cr": 3.08, "Sc–Cr": 3.2, "Sc–Sc": 3.32}, "lowest_mixture_of_other_formulas": [{"formula": "CrO2", "space_group": "P4_2/mnm", "share_of_atoms": 0.545, "formation_energy_eV_per_atom": -2.077, "structure_is_from": "the Materials Project"}, {"formula": "Sc2O3", "space_group": "Ia-3", "share_of_atoms": 0.455, "formation_energy_eV_per_atom": -3.946, "structure_is_from": "the Materials Project"}], "energy_above_that_mixture_meV_per_atom": 71}, "structure": {"cell": {"a": 6.26, "b": 8.903, "c": 5.022, "beta": 100.47}, "sites": [["Sc", "4g", 0, 0.3115, 0], ["Cr", "4i", 0.2535, 0, 0.3944], ["O", "2c", 0, 0, 0.5], ["O", "4i", 0.4302, 0, 0.7264], ["O", "8j", 0.2291, 0.1686, 0.2021]], "relaxed_in": "r²SCAN+U (U = 1 eV on Cr)", "before_relaxation": {"source": "a calculated one from the Alexandria database", "space_group": "C2/m", "cell": {"a": 6.329, "b": 9.019, "c": 5.117, "beta": 100.47}, "sites": [["Sc", "4g", 0, 0.3109, 0], ["Cr", "4i", 0.2559, 0, 0.3925], ["O", "2c", 0, 0, 0.5], ["O", "4i", 0.4345, 0, 0.7271], ["O", "8j", 0.2288, 0.1697, 0.1987]]}}, "notes_on_the_results": {"notes": ["Through its 6 O, Sc shares edges with 3 Sc and 2 Cr, and corners with 4 Cr. Through its 5 O, Cr shares edges with 2 Sc and 1 Cr, and corners with 4 Sc and 1 Cr (Cr–O–Cr 180°).", "Another structure of this formula, one built by analogy with a form of Y₂Cr₂O₇, in space group P1, lies 3 meV per atom below the crystal, which counts as a tie, and its volume is about 17% smaller.", "Occupations of the d shells' natural orbitals, out of 1 for each spin, with U = 1 eV on Cr: Cr, majority 0.97, 0.96, 0.36 × 2, 0.34 and minority 0.30, 0.29, 0.28, 0.19, 0.18.", "The electrons with a U may settle in several states, and this is the lowest that a search found in this cell."]}, "run_times": {"relaxation_and_ground_state": ["The learned potential PET-OMat, first guess at the structure, which DFT may not use (11 atoms): 9 s on 4 vCPUs (AMD EPYC).", "r²SCAN+U single point, 15 runs: from 6 s (11 atoms, 80 k-points, light settings) to 24 s (22 atoms, 40 k-points, spin-polarised, light settings) on 4 vCPUs (AMD EPYC), summing to 4.1 min.", "r²SCAN+U single point, 6 runs (spin-polarised): from 6 s (22 atoms, 40 k-points, light settings) to 23 s (22 atoms, 160 k-points) on 16 vCPUs (AMD EPYC), summing to 79 s.", "r²SCAN+U search for the lowest filling of the orbitals, 2 runs (spin-polarised, light settings): 9 s (22 atoms, 12 k-points) and 22 s (11 atoms, 3×3×3 k-mesh) on 4 vCPUs (AMD EPYC).", "r²SCAN+U relaxation, 2 runs (spin-polarised, 6 steps): 11 s (22 atoms, 48 k-points) and 12 s (11 atoms, 75 k-points) on 16 vCPUs (AMD EPYC).", "r²SCAN+U single point with band energies, 3 runs (22 atoms, 160 k-points, spin-polarised): from 18 s (bands at 61 k-points) to 38 s (bands at 148 k-points) on 16 vCPUs (AMD EPYC), summing to 91 s.", "Together these used 70 vCPU-minutes."]}}